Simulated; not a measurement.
{"reaction": "Hf(MeCp)(NMe2)3 → Hf(MeCp)(NMe2)2 + NMe2", "what": "Loss of NMe2 from tris(dimethylamido)(methylcyclopentadienyl)hafnium as a radical, in the gas", "ligands": {"MeCp": "methylcyclopentadienyl", "NMe2": "dimethylamido"}, "about": "Each species is calculated as one uncharged molecule in vacuum, in its lowest form found, whatever its form in a real solid, liquid or vapour. Molecules are chosen to fill series, and some have never been made.", "series": ["Loss of NMe2 from M(MeCp)(NMe2)3 as a radical, in the gas", "Loss of X from Hf(MeCp)X3 as a radical, in the gas", "Loss of NMe2 from Hf(NMe2)3Z as a radical, in the gas"], "method": {"program": "The DFT code, in Gaussian basis sets, with all electrons and scalar relativity (X2C).", "structures": "Shapes, conformers and spins were searched with the learned potential OrbMol-v2. The lowest few of each spin were then relaxed in PBE0-D3(BJ), which also gave the harmonic vibrations. That used x2c-TZVPPall on C and H, and the energies' basis on other atoms.", "energies": "Single points on those structures, each with a search for lower electronic states, in x2c-TZVPPall (quadruple zeta from K on) with added diffuse functions, and with no counterpoise correction. Open shells are unrestricted, and so is a singlet where that lowers it. Each species has the spin that is lowest in ωB97M-V, which is the main method. ωB97M(2) is a double hybrid. Its second-order term can fail badly for a partly filled d shell, above all in the first row.", "thermal_terms": "An ideal gas at 1 bar, of rigid rotors with PBE0-D3(BJ)'s unscaled harmonic vibrations. The entropy of modes under about 100 cm⁻¹ is damped by Grimme's formula. Only one conformer counts, so entropies and free energies of floppy molecules are rough. All the methods share these terms, and the spin–orbit shift.", "charges_and_bond_orders": "Intrinsic charges and spin populations come from the DFT code's own form of intrinsic atomic orbitals, and bond orders are Wiberg–Mayer indices in similar orbitals.", "spin_orbit_coupling": "Its shift is that of self-consistent two-component PBE0, in a triple-zeta basis with spin–orbit core potentials on heavy atoms. A light degenerate radical has its first-order lowering instead, and a free F, Cl or Br atom has its hydride's shift plus that lowering (an atom's from the DFT code's built-in PBE atom)."}, "check_against_measurements": "This reaction counts as unchecked, as the check had too few cases like it. On 30 measured transition metals' bond enthalpies (nearly all to F, Cl or methyl, and none of them to Zr or Hf), ωB97M-V is off by a mean of 18 kJ/mol (4.8%), and passes the marks that were set beforehand.", "check_of_the_search": "Of 139 random reactions that were searched again, with 2.5 times the effort and other random starts, 0 of 263 species and 2 of 32 saddles came out over 4 kJ/mol lower. The largest fall in a barrier was 41 kJ/mol (13%). The reaction enthalpies moved by a mean of 0.1 kJ/mol (0.04%). That leaves out 1 whose repeat hadn't ended.", "products_less_reactants": {"enthalpy_at_298_K_kJ_per_mol": {"ωB97M-V": 376.1, "PBE0-D3(BJ)": 357.6, "r²SCAN-D4": 348.8, "ωB97M(2)": 382.9}, "agreement": "The 4 values agree on its sign. They span 34 kJ/mol, or 9% of ωB97M-V's.", "no_value": {"CCSD(T)": "A run failed, or lacked memory."}, "its_parts_kJ_per_mol": {"ωB97M-V electronic energy": 386.9, "spin–orbit shift": 0.0, "PBE0-D3(BJ) zero-point energy": -12.7, "heating to 298 K": 1.9}, "PBE0-D3(BJ)_entropy_at_298_K_J_per_mol_K": 200, "ωB97M-V_Gibbs_energy_at_1_bar_kJ_per_mol": {"298 K": 316, "500 K": 276, "700 K": 236}, "D3(BJ)_dispersion's_part_of_PBE0's_value_kJ_per_mol": 27.1}, "the_broken_bond_in_PBE0-D3(BJ)": {"ligand": "NMe2", "distances_Å": {"Hf–N": 2.05}, "bond_order": 0.93, "relaxed_force_constant_N_per_m": 276, "ligand's_intrinsic_charge_e": -0.34, "ligand's_Bader_charge_e": -0.61, "electronic_energy_to_part_the_unrelaxed_fragments_kJ_per_mol": 392, "their_relaxation_afterwards_kJ_per_mol": {"the rest": -23, "the ligand": -1}}, "ceilings_on_the_rate": {"method": "A rough ceiling, as no path was searched: the equilibrium constant, times the rate at which the two products would rejoin if every collision of hard spheres 5 Å across did so, and at most kT/h. A barrier to rejoining, a change of spin or the need to line up makes the real rate lower, perhaps by powers of ten. It's the forward rate alone, in the high-pressure limit, so a small molecule at a reactor's pressure can be far slower, and a surface far faster. The rates aren't checked against measurements, and an error of 10 kJ/mol changes one 8-fold at 300 °C. The methods share their entropies, whose error can be tenfold too, and isn't in the spread.", "200 °C": {"log10_of_the_rate_per_s": {"ωB97M-V": -21.3, "PBE0-D3(BJ)": -19.2, "r²SCAN-D4": -18.2, "ωB97M(2)": -22.0}, "spread_across_methods_in_powers_of_ten": 3.8, "in_ωB97M-V": {"set_by": "the products' parting", "ΔH_kJ_per_mol": 374, "log10_of_the_prefactor_of_exp(−ΔH/RT)_per_s": 20.1}}, "300 °C": {"log10_of_the_rate_per_s": {"ωB97M-V": -14.1, "PBE0-D3(BJ)": -12.4, "r²SCAN-D4": -11.6, "ωB97M(2)": -14.7}, "spread_across_methods_in_powers_of_ten": 3.1, "in_ωB97M-V": {"set_by": "the products' parting", "ΔH_kJ_per_mol": 373, "log10_of_the_prefactor_of_exp(−ΔH/RT)_per_s": 20.0}}, "400 °C": {"log10_of_the_rate_per_s": {"ωB97M-V": -9.0, "PBE0-D3(BJ)": -7.6, "r²SCAN-D4": -6.9, "ωB97M(2)": -9.5}, "spread_across_methods_in_powers_of_ten": 2.6, "in_ωB97M-V": {"set_by": "the products' parting", "ΔH_kJ_per_mol": 372, "log10_of_the_prefactor_of_exp(−ΔH/RT)_per_s": 19.9}}}, "species": [{"species": "Hf(MeCp)(NMe2)3", "name": "tris(dimethylamido)(methylcyclopentadienyl)hafnium", "formula": "C12H25HfN3", "spin": "singlet", "starts_relaxed": {"by the learned potential": 32, "by DFT, until clearly higher": 2}, "in_PBE0-D3(BJ)": {"bonds_to_the_centre": [{"ligand": "MeCp", "count": 1, "binds": "by 5 of its 5 possible donor atoms", "distances_Å": {"Hf–C": [2.527, 2.535, 2.539, 2.54, 2.549]}, "sum_of_those_bonds'_orders": 1.02, "ligand's_intrinsic_charge_e": -0.38}, {"ligand": "NMe2", "count": 3, "distances_Å": {"Hf–N": 2.05}, "bond_order": 0.93, "relaxed_force_constant_N_per_m": 276, "ligand's_intrinsic_charge_e": -0.34}], "angles_degrees": {"MeCp–Hf–N": [113, 116, 117], "N–Hf–N": [102, 103, 104]}, "centre's_charge_e": {"intrinsic": 1.34, "Bader": 2.38}, "dipole_moment_D": 0.52, "highest_filled_level_eV": -5.58, "orbital_gap_eV": 5.32, "zero_point_energy_kJ_per_mol": 934.6, "entropy_at_298_K_J_per_mol_K": 642, "strongest_harmonic_infrared_bands_[cm⁻¹,km/mol]": [[993, 346], [2951, 285], [2959, 364], [2966, 156], [2992, 220]], "atoms_Å": "Hf 0.000 0.000 0.000; C 1.854 0.784 1.548; C 1.946 1.586 0.385; C 3.094 1.616 -0.570; C 0.780 2.380 0.335; C -0.022 2.074 1.458; C 0.649 1.089 2.211; H 2.591 0.062 1.867; H 3.932 2.175 -0.146; H 3.450 0.610 -0.800; H 2.821 2.102 -1.507; H 0.541 3.096 -0.437; H -0.981 2.515 1.688; H 0.293 0.629 3.120; C 1.890 -2.392 0.293; N 1.163 -1.565 -0.634; C 1.442 -1.939 -1.996; H 2.982 -2.279 0.193; H 1.626 -2.156 1.328; H 1.664 -3.458 0.141; H 0.863 -1.330 -2.691; H 1.186 -2.994 -2.184; H 2.508 -1.824 -2.247; C -0.175 1.311 -2.765; N -0.885 0.587 -1.743; C -2.279 0.446 -2.080; H 0.890 1.390 -2.531; H -0.563 2.333 -2.898; H -0.250 0.809 -3.741; H -2.811 -0.101 -1.300; H -2.771 1.423 -2.201; H -2.411 -0.098 -3.027; C -2.341 -0.475 2.124; N -1.527 -0.901 1.017; C -1.934 -2.221 0.579; H -2.064 0.523 2.462; H -3.406 -0.447 1.850; H -2.252 -1.160 2.981; H -1.314 -2.568 -0.249; H -1.851 -2.958 1.392; H -2.981 -2.227 0.243"}}, {"species": "Hf(MeCp)(NMe2)2", "name": "bis(dimethylamido)(methylcyclopentadienyl)hafnium", "formula": "C10H19HfN2", "spin": "doublet", "⟨S²⟩_in_ωB97M-V": 0.752, "starts_relaxed": {"by the learned potential": 32, "by DFT, until clearly higher": 2}, "in_PBE0-D3(BJ)": {"bonds_to_the_centre": [{"ligand": "MeCp", "count": 1, "binds": "by 5 of its 5 possible donor atoms", "distances_Å": {"Hf–C": [2.444, 2.46, 2.466, 2.551, 2.56]}, "sum_of_those_bonds'_orders": 1.22, "ligand's_intrinsic_charge_e": -0.39}, {"ligand": "NMe2", "count": 2, "distances_Å": {"Hf–N": 2.042}, "bond_order": 0.95, "relaxed_force_constant_N_per_m": 287, "ligand's_intrinsic_charge_e": -0.34}], "angles_degrees": {"MeCp–Hf–N": [117, 128], "N–Hf–N": [114]}, "centre's_charge_e": {"intrinsic": 1.04, "Bader": 1.89}, "centre's_intrinsic_spin_population": 0.98, "dipole_moment_D": 0.24, "highest_filled_level_eV": -3.95, "orbital_gap_eV": 3.02, "zero_point_energy_kJ_per_mol": 719.1, "entropy_at_298_K_J_per_mol_K": 563, "strongest_harmonic_infrared_bands_[cm⁻¹,km/mol]": [[983, 140], [995, 109], [2964, 357], [2971, 145], [3001, 160]], "atoms_Å": "Hf 0.000 0.000 0.000; C -0.926 -2.188 -0.640; C 0.377 -2.228 -1.203; C 0.693 -2.317 -2.658; C 1.294 -2.194 -0.139; C 0.582 -2.137 1.084; C -0.796 -2.177 0.773; H -1.848 -2.243 -1.197; H 1.694 -1.943 -2.875; H 0.648 -3.355 -2.998; H -0.017 -1.742 -3.253; H 2.370 -2.183 -0.237; H 1.014 -2.129 2.073; H -1.606 -2.148 1.486; C -2.564 0.943 1.468; N -1.182 1.202 1.151; C -0.703 2.394 1.805; H -2.922 0.045 0.957; H -3.215 1.772 1.157; H -2.716 0.798 2.549; H -0.810 2.328 2.897; H 0.357 2.560 1.594; H -1.253 3.291 1.477; C 2.666 0.676 -1.686; N 1.413 1.005 -1.063; C 1.098 2.406 -1.257; H 3.490 1.276 -1.273; H 2.916 -0.373 -1.536; H 2.642 0.868 -2.769; H 1.852 3.064 -0.798; H 0.126 2.662 -0.823; H 1.044 2.659 -2.325"}}, {"species": "NMe2", "name": "dimethylaminyl radical", "formula": "C2H6N", "smiles": "C[N]C", "spin": "doublet", "⟨S²⟩_in_ωB97M-V": 0.754}], "run_times": ["search over shapes, conformers and spins, with the learned potential OrbMol-v2, 3 runs (9 to 41 atoms): 11 to 717 s each on 4 vCPUs (AMD EPYC).", "PBE0-D3(BJ) relaxations and vibrations, in the DFT code, 2 runs (32 to 41 atoms): 1,299 to 1,426 s each on 16 vCPUs (AMD EPYC).", "single points in four functionals, with PBE0's charges and bond orders, in the DFT code, 2 runs (32 to 41 atoms): 483 to 548 s each on 16 vCPUs (AMD EPYC).", "PBE0-D3(BJ) relaxations and vibrations, in the DFT code (9 atoms): 16 s on 4 vCPUs (AMD EPYC).", "single points in four functionals, with PBE0's charges and bond orders, in the DFT code (9 atoms): 31 s on 4 vCPUs (AMD EPYC).", "PBE0 single points without and with spin–orbit coupling, in the DFT code, 2 runs (32 to 41 atoms): 54 to 234 s each on 16 vCPUs (AMD EPYC).", "CCSD(T) in a triple-zeta basis, and MP2 in a quadruple-zeta one, in the DFT code (41 atoms): 187 s on one H200.", "CCSD(T), not tried on CPUs once it had given no value on a GPU: 1 s on 4 vCPUs (AMD EPYC).", "PBE0 single points without and with spin–orbit coupling, in the DFT code (9 atoms): 23 s on 4 vCPUs (AMD EPYC).", "CCSD(T) in a triple-zeta basis, and MP2 in a quadruple-zeta one, in the DFT code (9 atoms): 28 s on 8 vCPUs (AMD EPYC).", "PBE0-D3(BJ) single points of the two unrelaxed fragments, in the DFT code (32 atoms): 42 s on 16 vCPUs (AMD EPYC)."]}